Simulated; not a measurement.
{"formula": "Be4Si2O7(OH)2", "space_group": "Cmc2_1", "property": "relaxed structure and ground state", "method": {"name": "r²SCAN0", "program": "dft", "in_general": "The crystal is relaxed with density functional theory in a plane-wave PAW code, using r²SCAN0, a hybrid of r²SCAN with a quarter of exact exchange, with spin. DFT starts from a learned potential's guess (PET-MAD or PET-OMat) where that lies near the starting structure, and from the starting structure too where the guess goes far. A few collinear magnetic orders are tried wherever a moment survives, and the relaxation keeps the starting symmetry unless such an order lowers it. All this is at 0 K, for perfectly ordered crystals, without zero-point energy, spin–orbit coupling, a Hubbard U or long-range dispersion forces. Here r²SCAN relaxes each crystal first and searches its magnetic orders. r²SCAN0 then relaxes it again on a coarser k-mesh, and its energy is corrected to the usual mesh by the change that r²SCAN shows between the two. In HSE06, where we tested it, that leaves an error of about 2 meV per atom in an insulator, and up to 20 in a metal. Where both functionals give a crystal no moments and a gap of over 0.15 eV, and r²SCAN shows that the coarser mesh displaces its structure, that is corrected in the same way."}, "structure": {"cell": {"a": 8.665, "b": 15.167, "c": 4.541}, "sites": [["Be", "8b", 0.1723, 0.0526, 0], ["Be", "8b", 0.1741, 0.2799, 0.4951], ["H", "4a", 0, 0.1331, 0.7951], ["H", "4a", 0, 0.2006, 0.2816], ["Si", "8b", 0.1752, 0.3858, 0.9967], ["O", "4a", 0, 0.0882, 0.9435], ["O", "4a", 0, 0.2448, 0.4326], ["O", "4a", 0, 0.415, 0.9363], ["O", "8b", 0.2073, 0.2907, 0.8448], ["O", "8b", 0.2093, 0.0429, 0.3496], ["O", "8b", 0.2106, 0.3757, 0.3446]], "relaxed_in": "r²SCAN0", "starting_structure": "a measured one from the Crystallography Open Database", "before_relaxation": {"space_group": "Cmc2_1", "cell": {"a": 8.713, "b": 15.268, "c": 4.568}, "sites": [["Be", "8b", 0.1726, 0.0525, 0], ["Be", "8b", 0.1736, 0.2798, 0.4947], ["H", "4a", 0, 0.1325, 0.7968], ["H", "4a", 0, 0.2006, 0.2641], ["Si", "8b", 0.1749, 0.3859, 0.9978], ["O", "4a", 0, 0.0876, 0.9416], ["O", "4a", 0, 0.2447, 0.4315], ["O", "4a", 0, 0.4153, 0.9354], ["O", "8b", 0.2062, 0.2909, 0.845], ["O", "8b", 0.2095, 0.043, 0.3503], ["O", "8b", 0.2101, 0.3757, 0.3438]]}}, "values": {"volume_Å3_per_atom": 8.78, "density_g_per_cm3": 2.65, "formation_energy_eV_per_atom": -2.73, "band_gap_eV": 9.05, "least_direct_gap_eV": 9.21, "magnetic_order": "none"}, "measured": ["Measured at an unlisted temperature: a = 8.713 Å, b = 15.268 Å and c = 4.568 Å (Downs and Ross, American Mineralogist 72, 979, 1987; COD 9001104). The relaxed volume is 1.8% smaller. In the measured cell, the relaxed fractional coordinates put every atom within 0.08 Å of its measured place."], "notes_on_the_results": {"notes": ["Relaxed Be₄Si₂O₇(OH)₂: space group Cmc2_1, 34 atoms in the primitive cell, 8.78 Å³ per atom, 2.65 g/cm³", "Neighbours: Be1 and Be2 have 4 O at 1.61 to 1.65 Å [BeO₄ tetrahedron, angles 106 to 114°]. H1 and H2 have 1 O at 0.96 Å, and face 1 O at 2.29 to 2.36 Å (O–H···O 176 to 179°). Si has 4 O (1 at 1.61 and 3 at 1.62 Å) [SiO₄ tetrahedron]. O1 and O2 have 1 H at 0.96 Å and 2 Be at 1.61 to 1.62 Å (Be–O–Be 136°). O3 has 2 Si at 1.61 Å (142° apart). O4, O5 and O6 have 1 Si at 1.62 Å and 2 Be at 1.62 to 1.65 Å. The shortest Be–Si distance is 2.77 Å, Be–Be 2.78 Å and Si–Si 3.04 Å.", "Formation energy: −2.730 eV per atom, from hcp Be (space group P6_3/mmc), H₂ molecules, Si (space group Fd-3m) and O₂ molecules.", "Magnetism: no moments.", "r²SCAN had relaxed the crystal to 8.89 Å³ per atom.", "Band gap (r²SCAN0): 9.05 eV, indirect, from a point near k = (0.5, 0.06, 0.39) to Γ. The least direct gap is 9.21 eV, at Γ. On this structure r²SCAN's gap is 6.70 eV, and its least direct gap is 6.87 eV. Here k is in the reciprocal axes of the conventional cell."]}, "run_times": {"this_calculation": ["The learned potential PET-MAD, first guess at the structure, which DFT may not use (34 atoms): 13 s on 4 vCPUs (AMD EPYC).", "r²SCAN single point, 2 runs (34 atoms): 6 s (12 k-points) and 18 s (32 k-points, spin-polarised) on 4 vCPUs (AMD EPYC).", "r²SCAN single point, 2 runs (34 atoms, 120 k-points): 9 to 11 s each on 16 vCPUs (AMD EPYC).", "r²SCAN relaxation (34 atoms, 32 k-points, 4 steps): 10 s on 16 vCPUs (AMD EPYC).", "r²SCAN0 relaxation (34 atoms, 12 k-points, 6 steps): 29 s on 16 vCPUs (AMD EPYC).", "r²SCAN single point with band energies, 2 runs (34 atoms, 32 k-points): 7 s (bands at 33 k-points) and 15 s (bands at 65 k-points) on 16 vCPUs.", "r²SCAN0 single point with band energies (34 atoms, 32 k-points, bands at 1 k-point): 35 s on 16 vCPUs (AMD EPYC).", "Together these used 33 vCPU-minutes."]}}